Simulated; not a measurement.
{"material": "amorphous Hf₅₇Al₃₁Ti₆Zr₆ oxide", "nominal_atomic_percent": {"Al": 10.9, "Hf": 20.04, "O": 64.85, "Ti": 2.11, "Zr": 2.11}, "how_its_cells_were_made": "The learned potential PET-MAD-S 1.6 cooled 6 melts of about 100 atoms (starting temperature 4200 to 4400 K) at 92 to 98 K/ps, with its pressure corrected to DFT's, to 45% of their starting temperature, and then to 300 K in a few ps. VASP, in r²SCAN+rVV10 without spin, then relaxed each glass's atoms and volume at 0 K. Springs kept the hot anions from pairing. So fast a quench leaves more disorder than a real glass has, and the composition may really crystallise or unmix.", "cell": "Number 3 of 6. One cell's values scatter about the glass's.", "atoms_in_the_cell": {"Al": 10, "Hf": 20, "O": 63, "Ti": 2, "Zr": 2}, "structure": {"method": "A learned potential's quench, last relaxed in r²SCAN+rVV10 by our DFT code.", "cubic_cell_side_angstrom": 10.537, "positions_angstrom": {"Al": [[10.25, 8.17, 7.35], [6.24, 5.74, 10.47], [7.04, 3.02, 9.22], [6.49, 8.77, 2.28], [1.18, 2.15, 3.38], [2.39, 2.19, 8.23], [9.9, 5.89, 5.32], [9.33, 1.45, 2.13], [8.98, 7.25, 0.71], [3.26, 9.91, 6.94]], "Hf": [[2.24, 4.83, 4.75], [7.99, 1.71, 4.61], [7.1, 8.17, 8.25], [1.59, 6.14, 9.34], [9.95, 3.56, 7.29], [4.26, 7.1, 6.95], [0.55, 0.18, 9.09], [3.76, 7.46, 1.74], [4.58, 4.16, 8.17], [7.83, 5.18, 2.76], [1.04, 5.77, 2.0], [4.14, 1.95, 5.07], [5.7, 1.71, 1.73], [1.78, 8.15, 4.72], [7.89, 10.44, 10.48], [4.51, 10.09, 9.67], [6.85, 4.37, 5.77], [9.8, 4.28, 10.52], [2.53, 2.52, 0.7], [5.4, 9.46, 4.82]], "O": [[1.45, 1.17, 1.94], [4.03, 3.91, 4.47], [8.28, 8.48, 10.12], [10.36, 6.34, 10.52], [6.03, 6.79, 9.07], [6.81, 1.75, 10.42], [0.53, 4.52, 8.71], [4.99, 0.75, 3.6], [6.43, 10.0, 8.99], [9.4, 10.29, 1.65], [6.32, 10.17, 1.26], [1.08, 7.67, 8.28], [10.2, 9.92, 7.43], [0.36, 9.58, 3.93], [9.53, 2.67, 0.99], [5.82, 4.19, 9.83], [0.84, 1.87, 7.32], [8.68, 3.55, 8.97], [1.31, 1.86, 9.76], [7.16, 9.34, 3.82], [9.31, 0.75, 9.48], [4.57, 0.3, 6.18], [8.83, 10.34, 5.13], [1.42, 3.85, 3.14], [1.38, 4.28, 0.59], [3.72, 8.55, 5.43], [4.04, 3.05, 2.01], [8.66, 6.54, 4.22], [2.27, 6.76, 0.6], [3.42, 5.85, 8.41], [2.91, 0.43, 8.37], [9.12, 2.07, 6.24], [0.87, 6.29, 3.99], [7.63, 1.47, 2.64], [5.24, 6.03, 1.37], [5.33, 5.43, 6.63], [0.52, 4.57, 5.85], [1.13, 9.59, 0.13], [10.41, 7.67, 5.67], [9.71, 5.08, 2.09], [10.06, 1.71, 3.75], [8.67, 4.98, 6.46], [2.11, 1.66, 4.76], [6.39, 3.74, 2.1], [3.33, 3.18, 9.41], [3.17, 5.79, 2.96], [1.74, 9.75, 6.08], [4.39, 8.59, 0.29], [7.93, 5.61, 0.46], [8.74, 7.44, 7.66], [5.0, 8.35, 3.11], [8.2, 3.79, 4.19], [4.1, 1.05, 0.43], [7.75, 7.58, 2.07], [6.23, 2.47, 5.2], [2.66, 6.47, 5.84], [6.37, 3.25, 7.59], [2.27, 8.55, 2.73], [6.12, 5.39, 4.03], [3.47, 2.91, 6.91], [3.95, 8.75, 8.1], [10.27, 7.9, 2.0], [6.07, 8.26, 6.43]], "Ti": [[0.77, 9.54, 1.86], [4.84, 4.64, 2.82]], "Zr": [[0.13, 0.52, 5.73], [9.05, 8.54, 3.82]]}}, "density": {"method": "The volume that VASP's r²SCAN+rVV10 gave after the learned potential's quench.", "known_error": "It was 4% from the measured density (root mean square) in 45 oxide glasses and dense films.", "g_per_cm3": 7.27}, "thermal_conductivity": {"method": "Calculated by the harmonic theory of Allen and Feldman, in r²SCAN+rVV10 without spin, by our plane-wave PAW DFT code. That relaxed the cell's atoms again at its volume, to 0.003 eV/Å, and found its force constants by perturbation theory, at 500 eV and Γ. They were interpolated to 4×4×4 wavevectors, with the long-ranged forces of the Born charges. A mode's diffusivity sums its couplings to the others by the heat flux, and we gave that sum's delta function a Gaussian's standard deviation of 1.3 meV, which is four spacings of the lower half of the modes. The modes have Bose–Einstein statistics, and the structure is frozen at every temperature. Anharmonicity, the long free paths of sound waves, any electrons' heat and a film's interfaces are left out.", "known_error": "It usually reads low, and it failed its check on films. For about 55 bulk oxide glasses at room temperature, it gave a median 0.8 of the measured value, and 0.65 to 1.1 for eight in ten. About a quarter of those were measured as diffusivities, which we multiplied by our own heat capacities. For 19 oxide and nitride films the median was 0.8 too, but that range was 0.5 to 1.6, and it predicted the changes between one laboratory's films no better than assuming none. In–Zn and In–Ga–Zn oxides read 0.45 to 0.75, and no oxide of Hf or Zr could be checked. Other temperatures are nearly unchecked, and the cold values can be much lower still, as Si₃N₄'s was at 100 K.", "at_300_k_w_per_m_k": 0.833, "along_x_y_and_z_at_300_k_w_per_m_k": [0.864, 0.801, 0.835], "by_temperature_w_per_m_k": {"100 K": 0.384, "150 K": 0.548, "200 K": 0.673, "250 K": 0.766, "300 K": 0.833, "400 K": 0.92, "500 K": 0.97, "600 K": 1.0}}, "dielectric_response": {"method": "Perturbation theory in r²SCAN+rVV10 by our DFT code, on a shifted 2×2×2 mesh, with the ions' part from the harmonic modes at Γ. One soft mode can dominate that part in a cell.", "known_error": "These weren't themselves checked against measurements. In 356 oxide cells both constants were a median 2% above those of a method in VASP, whose static constant erred by about 25% against measured oxides. That one was 1.6 to 1.8 times too high for five of nine films with much La or Zr, and only 0.4 to 0.6 of the four highest measured constants, those of Nb₂O₅, SrTa₂O₆, LaLuO₃ and a bismuth borate.", "electronic_dielectric_constant": 4.04, "static_dielectric_constant": 17.7, "mean_born_charges_e": {"Al": 2.92, "Hf": 4.99, "O": -2.35, "Ti": 4.74, "Zr": 4.96}}, "run_times": ["r²SCAN+rVV10 relaxation, perturbation theory with a field and Allen–Feldman sums in our DFT code (97 atoms): 654 s on 16 vCPUs (AMD EPYC)."]}